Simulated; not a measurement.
{"material": "amorphous SiO₂/largely crystalline HfO₂ with an oxide layer of 75% Sr and 25% Ge", "family": "dipole layers between amorphous silica and largely crystalline hafnia", "design": {"dopant": "Ge", "codopant": "Sr", "share": 75}, "added_cations_1e14_per_cm2": {"Ge": 1.81, "Sr": 5.44}, "method": "Learned potentials made this structure. NEP89 quenched the two films, and PET-MAD relaxed them, and then, with every mass set to 25 u, melted the middle of the stack at 5000 K, held it at 3200 K for 4.5 ps, cooled it to 1400 K in 9 ps and then to 100 K, and relaxed it. r²SCAN at 500 eV (PAW, Γ point, dipole correction) then relaxed it for up to 12 steps, towards 0.12 eV/Å. Atoms tagged 0 stayed where the potentials put them, and those tagged 2 moved as one body. The undoped stacks' and crystalline oxides' values were calculated beforehand in the DFT code, with the same PAW files. A threshold shift is the vacuum step of a blank, which is the same stack with a layer of HfO₂, less this stack's.", "check_against_measurements": "This method missed its check: for six elements, differences between mean shifts were 0.32 V off, where 0.25 was allowed and predicting no change gives 0.44. That supports a large change's direction, and not its size. The other quantities are unchecked. No measured shift was compared for Ge. Measured with Sr alone, in other stacks: the most negative of five caps of unknown dose (Kirsch et al., Applied Physics Letters, 2008), whose shifts were 0.25 to 0.6 V in size (Sivasubramani et al., VLSI Symposium 2007).", "limits": "There is no silicon channel, gate metal or fixed charge, and the layer was put at the interface by hand. The potentials have no explicit long-range electrostatics. PET-MAD's energies favour large dipoles more than r²SCAN's do, so it probably exaggerates differences between layers. The slab's free faces can set its gap. The melt's height is fixed by an assumed volume for each oxide, which the added thickness mostly repeats.", "note": "This is one small glass. Its step scatters from glass to glass by 0.6 to 1.2 V, depending on the layer, so only the mean of many is a prediction. A state's shares are as the DFT code divides it among the atoms, and another division would give other shares.", "zero_of_the_shifts": "The blank only adds HfO₂ to HfO₂, which should shift nothing, yet its vacuum step lies 0.26 ± 0.05 V from that of the stack with no layer, for an unknown cause. So the zero of these shifts is unsure by about that much, and those from the blank were mostly more negative than the measured ones.", "threshold_shift_of_all_cells_V": {"mean": -0.923, "standard_error": 0.083, "cells": 128, "mean_from_the_stack_with_no_layer": -0.659}, "r2SCAN": {"vacuum_step_hafnia_less_silica_eV": -0.626, "slab_gap_eV": 4.023, "highest_filled_state_shares": {"Si": 0.02, "O": 0.95, "Hf": 0.0, "Sr": 0.03, "Ge": 0.0}, "lowest_empty_state_shares": {"Si": 0.22, "O": 0.66, "Hf": 0.01, "Sr": 0.08, "Ge": 0.02}, "threshold_shift_V": -1.396, "largest_force_left_eV_per_angstrom": 0.094, "dopants": {"Ge": {"effective_coordination_number": 3.89, "oxygen_bond_angstrom": 1.75, "share_of_its_oxygens_on_Si": 0.5, "share_of_its_oxygens_on_Hf": 0.12}, "Sr": {"effective_coordination_number": 5.34, "oxygen_bond_angstrom": 2.559, "share_of_its_oxygens_on_Si": 0.74, "share_of_its_oxygens_on_Hf": 0.3}}, "Si_O_Si_bridges": 42, "oxygens_on_one_Si": 14, "O_O_bonds": 0}, "structure_from_the_learned_potentials": {"cell_angstrom": [10.5, 10.5, 29.0], "elements": "Si O Si O Si O Si Si O O O Si O Si O O O Si O O O O Si O Si O O O O Si O O O O O O Si Si Si Si Si O O O O O Si O O O O O O O O O Si O O O Si Si O O O Si O Si O O Si Si O O Hf Hf O O Hf O Hf O O O O Hf Hf O Hf O Hf O O Hf O O O O O Hf O Hf O O O O Hf O O O O Hf O O Hf O O Hf Hf O O Hf O Hf Hf O Hf O O O Hf O O O Hf O O O O O O Hf Hf O Sr O O O Sr Ge O O O O O Ge Sr O Sr Sr O Sr", "tags": "010100001111110111111101100110010010111010000111100000100001010011010010121221122121122112221112211121211111221211112211122212121221221222121222111111111111111111", "positions_angstrom": [[3.743, 9.258, 7.2], [3.152, 2.27, 13.628], [0.996, 9.025, 6.358], [3.639, 1.62, 10.872], [5.669, 6.847, 7.366], [3.729, 0.395, 7.414], [1.188, 6.043, 6.039], [9.689, 3.949, 5.808], [7.099, 9.889, 12.276], [1.61, 6.228, 12.22], [9.677, 2.997, 14.459], [8.737, 1.484, 9.252], [1.197, 7.239, 9.91], [2.578, 2.013, 12.12], [6.398, 7.084, 8.791], [6.791, 7.996, 13.987], [5.924, 4.408, 16.478], [9.107, 4.387, 10.821], [0.08, 4.489, 9.849], [8.601, 0.337, 10.404], [5.456, 1.84, 16.373], [1.557, 0.746, 12.285], [3.985, 4.706, 6.16], [8.653, 4.081, 12.398], [1.531, 9.608, 12.203], [5.349, 4.508, 5.235], [6.988, 3.467, 7.068], [8.848, 2.823, 10.134], [0.262, 8.494, 12.022], [10.188, 5.199, 8.473], [9.614, 4.097, 7.435], [9.608, 9.978, 18.156], [8.946, 6.193, 8.758], [3.477, 3.138, 6.399], [1.846, 3.387, 11.72], [4.702, 2.614, 8.481], [6.509, 3.011, 15.89], [7.644, 9.416, 13.765], [4.934, 2.401, 10.227], [4.295, 1.884, 7.096], [8.376, 2.964, 13.527], [2.595, 9.152, 6.051], [4.532, 5.652, 7.411], [8.241, 4.316, 5.102], [0.747, 9.041, 7.969], [4.995, 3.88, 10.787], [0.415, 7.022, 11.39], [7.341, 7.436, 10.994], [9.659, 6.041, 11.412], [8.18, 1.117, 6.064], [0.695, 7.567, 5.692], [9.844, 1.242, 8.073], [0.072, 10.287, 5.87], [0.232, 5.026, 5.222], [1.698, 9.746, 10.435], [2.716, 5.594, 5.635], [6.854, 4.629, 5.917], [5.634, 1.477, 6.284], [7.288, 1.22, 8.475], [6.941, 3.335, 14.281], [9.772, 1.103, 6.422], [7.505, 0.778, 11.521], [5.046, 8.304, 6.863], [3.22, 8.6, 8.593], [7.604, 4.959, 10.306], [7.662, 6.506, 9.757], [6.85, 6.189, 6.427], [1.668, 8.694, 9.269], [0.929, 5.877, 7.65], [10.278, 2.436, 5.624], [0.077, 9.639, 15.016], [7.044, 1.832, 6.979], [6.144, 8.096, 16.779], [3.04, 3.085, 21.885], [5.407, 1.54, 18.452], [1.791, 6.577, 23.471], [5.894, 4.832, 23.895], [7.934, 2.516, 16.488], [2.862, 10.03, 19.564], [0.644, 4.828, 23.898], [1.791, 3.08, 23.471], [4.318, 1.429, 20.229], [8.289, 3.079, 21.886], [4.676, 10.11, 18.363], [9.691, 3.093, 18.323], [9.703, 8.327, 22.367], [7.041, 3.08, 23.472], [6.515, 6.233, 18.992], [2.771, 2.952, 19.834], [0.646, 8.328, 23.892], [4.453, 8.332, 22.367], [5.568, 10.081, 22.082], [3.933, 3.108, 18.202], [5.218, 4.813, 18.323], [0.208, 0.642, 15.72], [0.646, 1.33, 23.894], [8.288, 6.583, 21.885], [9.455, 1.342, 20.347], [4.333, 6.594, 11.56], [5.503, 8.14, 18.633], [3.087, 4.833, 23.843], [8.275, 6.747, 19.769], [0.317, 6.576, 22.082], [0.247, 8.451, 16.111], [4.178, 8.227, 20.211], [1.479, 6.567, 18.027], [8.516, 10.123, 19.736], [6.458, 3.4, 19.092], [0.319, 3.08, 22.081], [3.037, 10.079, 21.884], [9.455, 6.63, 18.158], [9.704, 4.828, 22.368], [1.566, 4.634, 19.66], [4.13, 4.886, 20.203], [9.889, 2.363, 16.379], [1.67, 8.342, 19.922], [8.338, 1.333, 23.843], [1.79, 10.078, 23.468], [0.362, 8.448, 18.212], [1.84, 1.27, 19.495], [7.126, 8.597, 19.652], [9.704, 1.33, 22.368], [5.895, 1.33, 23.897], [7.039, 6.581, 23.47], [8.31, 2.899, 19.742], [3.088, 8.33, 23.842], [2.739, 6.566, 19.725], [3.088, 1.332, 23.836], [3.282, 6.225, 14.243], [8.335, 4.831, 23.84], [4.453, 4.831, 22.368], [9.179, 4.853, 20.131], [8.339, 8.33, 23.843], [8.288, 10.081, 21.886], [0.162, 4.967, 18.243], [5.567, 3.08, 22.083], [3.038, 6.58, 21.885], [5.896, 8.333, 23.894], [7.217, 1.049, 19.133], [0.315, 10.079, 22.082], [6.848, 10.282, 14.914], [4.456, 1.33, 22.366], [7.042, 10.08, 23.472], [5.567, 6.582, 22.08], [6.258, 5.362, 12.41], [2.097, 9.506, 17.762], [0.635, 4.007, 16.495], [1.357, 9.517, 14.013], [5.327, 8.706, 10.8], [5.823, 8.867, 15.291], [8.149, 1.58, 12.751], [4.079, 6.605, 18.126], [4.169, 9.166, 15.055], [9.206, 9.488, 14.11], [9.574, 8.308, 20.232], [3.142, 7.054, 12.744], [2.688, 7.591, 16.1], [3.02, 8.771, 12.319], [3.069, 0.725, 15.418], [1.541, 4.257, 13.948], [6.167, 1.403, 10.809], [2.832, 4.935, 10.214]]}, "structure_after_r2SCAN": {"cell_angstrom": [10.5, 10.5, 29.0], "elements": "Si O Si O Si O Si Si O O O Si O Si O O O Si O O O O Si O Si O O O O Si O O O O O O Si Si Si Si Si O O O O O Si O O O O O O O O O Si O O O Si Si O O O Si O Si O O Si Si O O Hf Hf O O Hf O Hf O O O O Hf Hf O Hf O Hf O O Hf O O O O O Hf O Hf O O O O Hf O O O O Hf O O Hf O O Hf Hf O O Hf O Hf Hf O Hf O O O Hf O O O Hf O O O O O O Hf Hf O Sr O O O Sr Ge O O O O O Ge Sr O Sr Sr O Sr", "tags": "010100001111110111111101100110010010111010000111100000100001010011010010121221122121122112221112211121211111221211112211122212121221221222121222111111111111111111", "positions_angstrom": [[3.743, 9.258, 7.2], [3.227, 2.217, 13.587], [0.996, 9.025, 6.358], [3.661, 1.514, 10.841], [5.669, 6.847, 7.366], [3.729, 0.395, 7.414], [1.188, 6.043, 6.039], [9.689, 3.949, 5.808], [7.135, 9.764, 12.235], [1.638, 6.095, 12.147], [9.703, 2.868, 14.401], [8.74, 1.45, 9.25], [1.21, 7.187, 9.877], [2.62, 1.903, 12.107], [6.398, 7.084, 8.791], [6.788, 7.821, 13.891], [5.942, 4.202, 16.395], [9.118, 4.335, 10.806], [0.084, 4.447, 9.823], [8.618, 0.259, 10.354], [5.471, 1.636, 16.269], [1.655, 0.607, 12.367], [3.985, 4.706, 6.16], [8.654, 3.997, 12.372], [1.57, 9.477, 12.2], [5.349, 4.508, 5.235], [6.988, 3.467, 7.068], [8.879, 2.767, 10.141], [0.292, 8.378, 12.002], [10.188, 5.199, 8.473], [9.614, 4.097, 7.435], [9.622, 9.769, 18.06], [8.946, 6.193, 8.758], [3.477, 3.138, 6.399], [1.83, 3.238, 11.685], [4.702, 2.614, 8.481], [6.522, 2.809, 15.796], [7.676, 9.226, 13.702], [4.964, 2.309, 10.233], [4.295, 1.884, 7.096], [8.402, 2.844, 13.47], [2.595, 9.152, 6.051], [4.532, 5.652, 7.411], [8.241, 4.316, 5.102], [0.747, 9.041, 7.969], [5.031, 3.768, 10.829], [0.443, 6.92, 11.356], [7.334, 7.34, 11.015], [9.672, 5.957, 11.402], [8.18, 1.117, 6.064], [0.695, 7.567, 5.692], [9.844, 1.242, 8.073], [0.072, 10.287, 5.87], [0.232, 5.026, 5.222], [1.679, 9.696, 10.443], [2.716, 5.594, 5.635], [6.854, 4.629, 5.917], [5.634, 1.477, 6.284], [7.288, 1.22, 8.475], [6.953, 3.174, 14.202], [9.772, 1.103, 6.422], [7.53, 0.657, 11.493], [5.046, 8.304, 6.863], [3.22, 8.6, 8.593], [7.614, 4.893, 10.263], [7.651, 6.451, 9.749], [6.85, 6.189, 6.427], [1.666, 8.657, 9.264], [0.929, 5.877, 7.65], [10.278, 2.436, 5.624], [0.095, 9.43, 14.964], [7.044, 1.832, 6.979], [6.157, 7.859, 16.683], [3.048, 2.874, 21.79], [5.429, 1.332, 18.355], [1.8, 6.366, 23.376], [5.903, 4.62, 23.8], [7.948, 2.304, 16.38], [2.891, 9.82, 19.471], [0.653, 4.616, 23.802], [1.8, 2.868, 23.376], [4.341, 1.221, 20.129], [8.298, 2.867, 21.79], [4.705, 9.896, 18.269], [9.676, 2.901, 18.22], [9.712, 8.116, 22.272], [7.05, 2.868, 23.376], [6.524, 6.023, 18.914], [2.793, 2.738, 19.738], [0.656, 8.116, 23.796], [4.462, 8.12, 22.272], [5.577, 9.87, 21.986], [3.948, 2.894, 18.1], [5.232, 4.603, 18.241], [0.21, 0.442, 15.636], [0.655, 1.118, 23.799], [8.297, 6.371, 21.789], [9.466, 1.136, 20.25], [4.355, 6.464, 11.482], [5.519, 7.923, 18.544], [3.096, 4.622, 23.748], [8.285, 6.539, 19.673], [0.326, 6.364, 21.986], [0.252, 8.232, 16.044], [4.199, 8.017, 20.118], [1.488, 6.361, 17.945], [8.53, 9.922, 19.636], [6.465, 3.184, 19.0], [0.328, 2.868, 21.986], [3.046, 9.867, 21.788], [9.456, 6.419, 18.063], [9.713, 4.616, 22.273], [1.586, 4.418, 19.57], [4.146, 4.673, 20.108], [9.905, 2.173, 16.296], [1.689, 8.133, 19.842], [8.347, 1.122, 23.748], [1.799, 9.866, 23.373], [0.361, 8.23, 18.154], [1.86, 1.06, 19.42], [7.154, 8.385, 19.535], [9.713, 1.119, 22.272], [5.904, 1.118, 23.801], [7.048, 6.369, 23.375], [8.318, 2.686, 19.655], [3.097, 8.118, 23.746], [2.752, 6.351, 19.632], [3.096, 1.12, 23.741], [3.328, 6.083, 14.168], [8.344, 4.619, 23.744], [4.462, 4.62, 22.273], [9.205, 4.645, 20.037], [8.348, 8.119, 23.748], [8.296, 9.87, 21.791], [0.172, 4.758, 18.172], [5.576, 2.869, 21.988], [3.047, 6.369, 21.789], [5.905, 8.121, 23.799], [7.241, 0.846, 19.025], [0.324, 9.867, 21.986], [6.908, 10.078, 14.877], [4.464, 1.118, 22.27], [7.05, 9.869, 23.377], [5.576, 6.37, 21.985], [6.298, 5.294, 12.423], [2.112, 9.3, 17.685], [0.681, 3.798, 16.435], [1.399, 9.306, 13.99], [5.323, 8.621, 10.808], [5.846, 8.686, 15.226], [8.214, 1.455, 12.698], [4.088, 6.392, 18.032], [4.204, 9.016, 14.967], [9.238, 9.264, 14.038], [9.596, 8.098, 20.128], [3.172, 6.91, 12.673], [2.709, 7.443, 16.04], [3.05, 8.627, 12.25], [3.099, 0.587, 15.319], [1.574, 4.131, 13.934], [6.181, 1.281, 10.8], [2.856, 4.765, 10.187]]}, "run_times": ["melt and quench of 2 cells with the learned potential PET-MAD, 64 runs (162 atoms): 2,434 to 6,188 s each on 4 vCPUs (AMD EPYC, Intel Xeon).", "r²SCAN relaxation, 128 runs (162 atoms): 106 to 1,242 s each on 16 vCPUs (AMD EPYC, Intel Xeon).", "HSE06 single point, 4 runs (162 atoms): 413 to 866 s each on 16 vCPUs (AMD EPYC, Intel Xeon)."]}